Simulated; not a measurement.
{"formula": "LaIrSi", "space_group": "P2_1/c", "property": "relaxed structure and formation energy", "method": {"name": "r²SCAN", "program": "our DFT code", "known_error": "On alloys and other crystals with few anions or none in our tests, it missed measured formation enthalpies by 0.05 eV per atom and volumes by 1.5% on average. Its competing phases and elements may have used any of our builds. Put on one zero, their energies agreed within 0.13 meV per atom in nine of ten, but about one magnetic run in fifty ended in another state."}, "notes": ["A learned potential took the relaxation's first steps, and DFT finished it. No distortion of lower symmetry was looked for, except any that an order of spins or orbitals brings, so the crystal may be unstable against one.", "The values with spin–orbit coupling rest on a further run, with no atom moved. All the others leave it out. In our tests on six compounds, our DFT code and VASP differed by 0.01 eV per atom on average in the coupling's effect on the formation energy.", "The hull is built from a list of measured and predicted phases of these elements, in the same method. Most of those were relaxed by a learned potential and then loosely by DFT, which in a few left the potential's cell as it was.", "In our tests the cohesive energies of 22 transition metals missed by 0.4 eV per atom on average, and a compound carries its elements' errors in proportion.", "The states at the Fermi level are averaged over about 0.1 eV.", "The formation energy is relative to double hcp La, fcc Ir and diamond Si."], "values": {"formation_energy_eV_per_atom": -1.047, "energy_above_hull_meV_per_atom": 53, "cohesive_energy_eV_per_atom": 6.29, "band_gap_eV": 0.0, "states_at_fermi_level_per_eV_per_atom": 0.35, "unenhanced_sommerfeld_coefficient_mJ_per_K2_per_mol_of_atoms": 0.83, "density_g_per_cm3": 9.13, "volume_Å3_per_atom": 21.77, "magnetic_order": "none", "formation_energy_with_spin_orbit_eV_per_atom": -1.036, "band_gap_with_spin_orbit_eV": 0.0, "states_at_fermi_level_with_spin_orbit_per_eV_per_atom": 0.33, "dimensions_of_bonding": 3, "is_polar": false, "nearest_neighbours_Å": {"Ir–Si": 2.33, "La–Ir": 2.95}, "neighbours": {"La": "6 Ir at 2.95 to 3.81 Å, 7 Si at 3.25 to 3.57 Å and 4 La (1 at 3.53, 1 at 3.92 and 2 at 3.99 Å)", "Ir": "3 Si (1 at 2.33, 1 at 2.38 and 1 at 2.42 Å), 1 Ir at 2.85 Å and 4 La at 2.95 to 3.41 Å", "Si": "3 Ir (1 at 2.33, 1 at 2.38 and 1 at 2.42 Å), 6 La at 3.25 to 3.46 Å and 1 Si at 3.47 Å [1 more La at 3.57 Å]"}, "lowest_mixture_of_other_formulas": [{"formula": "La3Ir4Si4", "space_group": "Immm", "share_of_atoms": 0.611, "formation_energy_eV_per_atom": -1.079, "structure_is_from": "OQMD"}, {"formula": "La3Ir2Si2", "space_group": "Cmcm", "share_of_atoms": 0.389, "formation_energy_eV_per_atom": -0.956, "structure_is_by_analogy": true}], "energy_above_that_mixture_meV_per_atom": -15}, "measured": ["Measured on LaSiIr (P213): Sommerfeld coefficient 0.933 mJ/(K² mol of atoms) (at a low temperature, from the heat capacity, on a polycrystal).", "Measured on LaSiIr (P213): band gap 0 eV (a metal, no gap).", "Measured on LaIrSi (LaIrSi (ZrOS) type, P213): band gap 0 eV (a metal, no gap).", "Measured on LaSiIr (P213): volume 21.47 Å³/atom (diffraction)."], "structure": {"cell": {"a": 6.134, "b": 6.455, "c": 7.767, "beta": 121.82}, "sites": [["La", "4e", 0.2031, 0.1285, 0.4006], ["Ir", "4e", 0.3607, 0.606, 0.3112], ["Si", "4e", 0.2854, 0.6311, 0.581]], "relaxed_in": "r²SCAN", "before_relaxation": {"source": "a calculated one from the Alexandria database", "space_group": "P2_1/c", "cell": {"a": 6.146, "b": 6.086, "c": 7.78, "beta": 117.14}, "sites": [["La", "4e", 0.2036, 0.1432, 0.3859], ["Ir", "4e", 0.3738, 0.5948, 0.3046], ["Si", "4e", 0.2623, 0.6381, 0.5603]]}}, "notes_on_the_results": {"notes": ["The crystal lies 53 meV per atom above another structure of this formula, a measured one (COD 2107015) in space group P2_13. That structure has a formation energy of −1.099 eV per atom and 22.0 Å³ per atom, and is listed with 12 atoms in its primitive cell. On its own mesh of k-points, that structure's gap is zero in r²SCAN.", "No lower state came from starting with parallel spins."]}, "run_times": {"relaxation_and_ground_state": ["The learned potential PET-MAD, first guess at the structure, which DFT may not use (12 atoms): 12 s on 4 vCPUs (AMD EPYC).", "Our DFT code, r²SCAN single point, 2 runs (12 atoms): 25 s (36 k-points, spin-polarised) and 26 s (120 k-points, light settings) on 4 vCPUs (Intel Xeon).", "Our DFT code, r²SCAN single point, 3 runs (12 atoms): from 7 s (120 k-points, spin-polarised, light settings) to 13 s (336 k-points) on 16 vCPUs (AMD EPYC), summing to 27 s.", "Our DFT code, r²SCAN relaxation, 2 runs (12 atoms): 14 s (150 k-points, 6 steps) and 38 s (144 k-points, 12 steps) on 16 vCPUs.", "Our DFT code, r²SCAN single point with band energies (12 atoms, 180 k-points, bands at 267 k-points): 16 s on 16 vCPUs (AMD EPYC).", "Our DFT code, r²SCAN single point with density of states (12 atoms, 72 k-points, 576-point k-mesh for the density of states): 9 s on 16 vCPUs (AMD EPYC).", "Our DFT code, r²SCAN+SOC single point with density of states (12 atoms, 72 k-points, 576-point k-mesh for the density of states): 38 s on 16 vCPUs (AMD EPYC).", "Together these used 42 vCPU-minutes."]}}